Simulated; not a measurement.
{"property": "capture of carriers at a defect's level", "host": "monoclinic HfO₂", "formula": "HfO2", "space_group": "P2_1/c", "defect": "Ba on a site of Hf next to W on a site of Hf", "symbol": "Ba_Hf–W_Hf", "level": "(+1/0)", "method": "Every value is calculated by DFT, and not measured, in our plane-wave PAW DFT code. Each is under its method's name: the screened hybrid HSE06; DD-r²SCAN, which is r²SCAN with a share of 1/ε∞ = 0.22 of unscreened exact exchange; the middle-range hybrid HISS; or plain r²SCAN, whose gap is too narrow. The cell has 144 sites, on r²SCAN's lattice, with one mean-value k-point and smooth cutoffs centred on 510 eV (HSE06 and HISS) and 540 eV (DD-r²SCAN and r²SCAN). Each charge's start came from a search of many sites, shapes and spins in r²SCAN and HSE06, on an earlier build. HSE06 relaxed those starts. To find two states that a downhill path joins, one charge's structure is then given the other charge and relaxed. Each method relaxed both states at those spins, and followed each along the line through the minima, with closed shells kept unpolarised. Lower electronic states were searched for at both minima's structures, and not at the other points. The points take a looser SCF tolerance than the default, which moved a test's energy by under 0.2 meV. Where the carrier leaves its orbital on the defect, the difference of the two curves is extended as a straight line. Levels have Kumagai and Oba's correction (Phys. Rev. B 89, 195205), and count from that method's own band edges. The ions beyond the cell are added, as a second vibration that a point charge displaces, to the relaxation energies, Huang–Rhys factors, light, barriers and cross-sections. Cross-sections follow Alkauskas, Yan and Van de Walle (Phys. Rev. B 90, 075202), on each method's anharmonic curves. All take HSE06's electron–phonon coupling with the bands within 26 meV of the edge, uncorrected for the cell's charge, and a point charge's Sommerfeld factor at HSE06's harmonic mean mass. That analysis is by our own code. There is no spin–orbit coupling, dispersion term, vibrational entropy or narrowing of the gap by vibrations.", "lab_check": {"result": "This kind missed most of the marks that were set before it was compared with measurements. Only its levels passed. The figures are HSE06's, mostly for Si, Ge and GaN, and no gate oxide or silicon nitride was checked.", "levels": "Passed in HSE06 and DD-r²SCAN, and missed in the other two. 55 of 57 were found, and missed by 0.13 eV on average (10% of the gap), and by up to 0.67. DD-r²SCAN's missed by 0.13, HISS's by 0.18 and r²SCAN's by 0.28. Differences within a host missed by 0.14 eV, which is 90% of their mean size, though those over 0.2 eV had the right sign in 93% of pairs. The only three in oxides (Ga₂O₃ and ZnO) were all about 0.4 eV too shallow (34 to 71% of their depth). HSE06's gaps of GaN and AlN are 8% too narrow, and the other hybrids' 5 to 16% too wide. Oxides' gaps may be further off.", "relaxation_energies": "Missed. 20 were too large by 0.17 eV on average (53% of the measured mean), as an offset and not a factor, and the other hybrids' were larger still. In GaN about 0.07 eV of that comes from how the measured ones are defined. Changes within a host were good to 28%, and those over 0.1 eV had the right sign in 96% of pairs. Ten phonon energies were 37% too low, largely as they leave out the ions beyond the cell.", "light": "Missed. All 16 energies were too low, by 0.45 eV on average (17%; DD-r²SCAN's missed by 12% and HISS's by 11%) and by up to 1.3 in ZnO, though changes over 0.2 eV within a host all had the right sign. Ten widths in GaN were within 11% on average, but their order was unreliable.", "cross_sections": "Missed badly. 30 of 44 got a value. The 16 that release under three times their relaxation energy were off by a median factor of 10, and by up to 10⁵. The other 14 were off by a median factor of about 6,000, and by up to 10¹⁰ or more, nearly all too low, as were all 7 at attractive centres.", "barriers": "Missed. The cross-sections' own had a value for only 11, which missed by 0.02 eV on average, or as much as their size. Of the 16 classical barriers on the curves, 8 were under 0.1 eV, and the rest were 0.12 to 2.3 eV. So a high barrier or a small cross-section here doesn't show that the real capture is slow."}, "known_error": "A random sample, of 69 levels of 25 defects, was repeated in HSE06 in a cell about twice as large, at one k-point. In gaps over 2 eV the levels moved by 0.3% of the gap on average, the relaxation energies by 1.5% of their mean and the barriers by 5% of theirs. In narrower gaps those were 1.3%, 7% and 27%, the last mostly in a few cases. Cross-sections typically moved under twofold, but at worst by over 10⁵ (in Ge). By the later, fuller set of those repeats, about one in nine distances between the minima, and one in seven Huang–Rhys factors, moved by 10% or more. Searching 26 crossings in all coordinates changed their barriers by about 20% of their mean, and lowered 5 by over 0.1 eV. In a small cell, VASP's HSE06 repeated 172 sums of the two relaxation energies to 0.3% of their mean in the wider gaps, and to 0.5% in the narrower. In one more it ended in another electronic state, and was 55% higher. A barrier that rests on an extended curve is rough. Searching 61 defects again, with three times the random moves, found a lower state at 7 of their 183 stable charges (4%).", "definitions": "Q is the mass-weighted distance along the straight line from the higher charge's minimum (x = 0) to the lower's (x = 1). A charge's relaxation energy is its energy at the other's structure above its own minimum. Its phonon energy is from the cell's curvature along Q about that minimum, and its Huang–Rhys factor counts the phonons in its relaxation. A barrier on the curves is the least classical energy at which the two states meet, with the carrier at its band's edge. Tunnelling or a crossing off the line can make a real activation energy far lower, and a repulsive centre's field adds to it. Marcus's is (released − λ)²/4λ, for the mean relaxation energy λ, where the two are within twofold. A capture is inverted if it releases more than the final charge's relaxation energy. Light's energies are vertical ones, between the level and that band's edge. They're given where they lie in the gap and both charges keep the carrier on the defect, and don't show that it glows. A width is at half height, for a Gaussian. It takes one vibration along the line for all those in the cell, and so is narrower than they would give wherever soft and stiff ones both take part. A cross-section is for direct capture by many phonons alone, into one final structure, and is the coefficient over √(3kT/m), with the density-of-states mass. It leaves out capture through excited or hydrogen-like states, other vibrations, Auger capture and light, so a real one can be far larger. The carrier is taken to be in its band, though many oxides trap holes by themselves. A host's atom between the sites, with an empty site beside it, has sometimes just swung aside by about 1 Å, with its bonds whole. A small v is a vacancy.", "notes_with_values_in_HSE06_unless_they_name_another_method": ["In this host HSE06 traps a hole with no defect, about 0.11 eV from its band's edge. So a defect binds one only by as much as its level is deeper than that.", "Some of these results are doubtful; see the notes after them."], "band_gap_eV": {"HSE06": 5.72, "DD-r²SCAN": 6.58, "HISS": 6.58, "r²SCAN": 4.59}, "level_above_valence_band_eV": {"HSE06": 0.87, "DD-r²SCAN": 1.34, "HISS": 1.36, "r²SCAN": 0.28}, "distance_between_the_minima_u½Å": {"HSE06": 3.06, "DD-r²SCAN": 3.06, "HISS": 3.04, "r²SCAN": 2.89}, "longest_move_of_an_atom_Å": {"HSE06": 0.32, "DD-r²SCAN": 0.31, "HISS": 0.31, "r²SCAN": 0.28}, "part_of_each_relaxation_energy_from_ions_beyond_the_cell_eV": 0.28, "states": [{"charge": 1, "net_spin_μB": 1, "structure_in_HSE06": "One Ba lies 0.35 Å from a 7-fold site of Hf, with 8 O at 2.37 to 3.22 Å. One W lies on a 7-fold site of Hf, with 7 O at 1.81 to 2.36 Å. Those two atoms are 3.38 Å apart. Of the host's other atoms, these have drawn apart: Hf–O from 2.25 to 2.94 Å.", "relaxation_is_a_rough_one_from_an_extended_curve_in": "r²SCAN", "relaxation_energy_eV": {"HSE06": 1.02, "DD-r²SCAN": 1.19, "HISS": 1.32, "r²SCAN": 0.81}, "phonon_energy_meV": {"HSE06": 29, "DD-r²SCAN": 30, "HISS": 31, "r²SCAN": 24}, "Huang_Rhys_factor": {"HSE06": 29.0, "DD-r²SCAN": 34.0, "HISS": 37.0, "r²SCAN": 26.0}}, {"charge": 0, "net_spin_μB": 0, "structure_in_HSE06": "One Ba lies 0.32 Å from a 7-fold site of Hf, with 8 O at 2.35 to 3.27 Å. One W lies on a 7-fold site of Hf, with 7 O at 1.81 to 2.33 Å. Those two atoms are 3.38 Å apart. Of the host's other atoms, these have drawn apart: Hf–O from 2.25 to 2.93 Å.", "relaxation_energy_eV": {"HSE06": 1.42, "DD-r²SCAN": 1.44, "HISS": 1.48, "r²SCAN": 1.16}, "phonon_energy_meV": {"HSE06": 32, "DD-r²SCAN": 33, "HISS": 34, "r²SCAN": 30}, "Huang_Rhys_factor": {"HSE06": 39.0, "DD-r²SCAN": 38.0, "HISS": 39.0, "r²SCAN": 33.0}}], "electron_capture": {"reaction": "Ba_Hf–W_Hf(+1) + e⁻ → Ba_Hf–W_Hf(0)", "centre": "attractive", "energy_released_eV": {"HSE06": 4.85, "DD-r²SCAN": 5.24, "HISS": 5.22, "r²SCAN": 4.31}, "barrier_rests_on_an_extended_curve_in": "DD-r²SCAN and r²SCAN", "barrier_on_the_curves_eV": {"DD-r²SCAN": "over 2.5", "HISS": "over 2.5"}, "Marcus's_barrier_eV": {"HSE06": "over 2.5", "DD-r²SCAN": "over 2.5", "HISS": "over 2.5", "r²SCAN": "over 2.5"}, "emitted_light_eV": {"HSE06": 3.43, "DD-r²SCAN": 3.8, "HISS": 3.74, "r²SCAN": 3.15}, "its_width_at_0_K_eV": {"HSE06": 0.59, "DD-r²SCAN": 0.58, "HISS": 0.59, "r²SCAN": 0.55}, "absorbed_light_that_frees_the_carrier_eV": {"DD-r²SCAN": 6.42, "HISS": 6.54}, "doubts_on_the_cross_section": "In HSE06 the capture releases over three times its relaxation energy, where one vibration gives far too little, and other routes usually take over. An attractive centre often captures much faster through its hydrogen-like states.", "direct_multiphonon_cross_section_at_300_K_cm²": {"HSE06": "under 1e-24", "DD-r²SCAN": "under 1e-24", "HISS": "under 1e-24", "r²SCAN": "under 1e-24"}, "in_HSE06": {"coupling_eV_per_u½Å": 0.0033, "coupling_taken_at": "Ba_Hf–W_Hf(+1)", "Sommerfeld_factor_at_300_K": 10.0}}, "hole_capture": {"reaction": "Ba_Hf–W_Hf(0) + h⁺ → Ba_Hf–W_Hf(+1)", "centre": "neutral", "energy_released_eV": {"HSE06": 0.87, "DD-r²SCAN": 1.34, "HISS": 1.36, "r²SCAN": 0.28}, "barrier_rests_on_an_extended_curve_in": "HSE06, DD-r²SCAN and r²SCAN", "barrier_on_the_curves_eV": {"HSE06": 0.01, "DD-r²SCAN": 0.01, "HISS": 0.0}, "Marcus's_barrier_eV": {"HSE06": 0.03, "DD-r²SCAN": 0.0, "HISS": 0.0, "r²SCAN": 0.13}, "emitted_light_eV": {"DD-r²SCAN": 0.16}, "absorbed_light_that_frees_the_carrier_eV": {"HSE06": 2.29, "DD-r²SCAN": 2.78, "HISS": 2.84, "r²SCAN": 1.43}, "doubts_on_the_cross_section": "A value over 1.4e-14 cm² passes what s-wave scattering allows at 300 K, so it only shows that the capture is very fast.", "direct_multiphonon_cross_section_at_300_K_cm²": {"HSE06": 2.9e-14, "DD-r²SCAN": 4.6e-14, "HISS": 4.8e-14, "r²SCAN": 1.3e-15}, "its_range_among_the_hybrids_in_decades": 0.2, "in_HSE06": {"coupling_eV_per_u½Å": 0.037, "coupling_taken_at": "Ba_Hf–W_Hf(+1)", "Sommerfeld_factor_at_300_K": 1.0, "coefficient_at_300_K_cm³_per_s": 1.9e-07, "cross_section_cm²": {"150 K": 4.4e-14, "450 K": 2.2e-14}, "its_activation_energy_near_300_K_eV": -0.02}}, "agreement_between_methods": {"the_level_lies": {"in the gap's lower half": "HSE06, DD-r²SCAN, HISS and r²SCAN"}, "the_lower_barrier_on_the_curves_is": {"the hole's": "HSE06, DD-r²SCAN, HISS and r²SCAN"}, "the_electron's_capture_is": {"inverted": "HSE06, DD-r²SCAN, HISS and r²SCAN"}, "the_hole's_capture_is": {"not inverted": "HSE06 and r²SCAN", "inverted": "DD-r²SCAN and HISS"}, "range_of_λ_among_the_hybrids_as_percent_of_its_mean": 14}, "atoms_in_HSE06": {"orbital_that_takes_the_carrier": "By Löwdin's projections at x = 0.5 and one k-point, which can make like atoms differ, it has 56% on O8 (mostly p), 14% on O16 (mostly p) and 6% on Ba1 (mostly p), and 5% on the half of the atoms that is furthest from the defect.", "bonds_and_near_distances_that_change_most_Å_from_+1_to_0": ["O8–O16 2.30 → 2.63", "Hf1–O8 2.275 → 2.044", "O13–Ba1 3.389 → 3.539", "Hf2–O8 2.084 → 1.938", "Hf2–O17 2.158 → 2.258", "Hf2–O19 2.091 → 2.168", "Hf1–O18 2.065 → 2.135"], "columns": "atom | place at x = 0, in Å from the defect's middle | move to x = 1, in Å | moments at x = 0 and 1, in μB | Bader charges likewise", "nearest_atoms": ["Ba1 | -1.12 0.20 -1.25 | -0.05 -0.05 0.05 | 0.06 0.00 | 1.59 1.56", "W1 | 1.12 -0.20 1.25 | 0.01 0.02 -0.01 | 0.00 0.00 | 3.20 3.19", "O1 | -0.30 0.90 1.09 | 0.00 0.01 0.01 | 0.00 0.00 | -1.15 -1.15", "O2 | -0.04 -1.54 1.84 | 0.01 0.00 -0.02 | 0.00 0.00 | -1.22 -1.24", "O3 | 0.82 -0.90 -0.46 | 0.02 0.03 -0.02 | 0.00 0.00 | -1.24 -1.24", "O4 | 1.81 1.25 2.47 | 0.00 0.01 0.00 | 0.00 0.00 | -1.33 -1.34", "O5 | 2.90 -0.95 0.53 | 0.01 0.00 0.00 | 0.00 0.00 | -1.31 -1.32", "O6 | 2.12 -1.13 2.81 | 0.00 0.01 -0.01 | 0.00 0.00 | -1.33 -1.33", "O7 | 2.16 1.47 -0.07 | 0.00 0.00 0.01 | 0.00 0.00 | -1.38 -1.38", "O8 | -0.34 2.41 -1.55 | 0.11 -0.19 -0.23 | 0.66 0.00 | -0.92 -1.33", "O9 | -2.23 -1.33 -2.69 | -0.02 -0.02 -0.02 | 0.01 0.00 | -1.38 -1.38", "O10 | -2.58 1.52 -2.87 | -0.03 -0.02 0.01 | 0.00 0.00 | -1.39 -1.39", "O11 | -2.57 -1.34 0.18 | -0.06 -0.04 0.03 | 0.01 0.00 | -1.38 -1.38", "O12 | -2.96 1.53 0.05 | -0.01 0.01 0.02 | 0.00 0.00 | -1.40 -1.40", "O13 | 0.18 1.01 -4.27 | 0.03 -0.01 -0.08 | 0.00 0.00 | -1.37 -1.37", "Hf1 | -0.98 2.62 -3.73 | 0.05 -0.04 0.05 | 0.00 0.00 | 2.76 2.76", "O14 | -4.50 -1.52 -3.37 | -0.02 0.01 0.00 | 0.00 0.00 | -1.35 -1.35", "O15 | 0.83 3.57 -3.41 | 0.03 0.03 -0.07 | 0.01 0.00 | -1.35 -1.36", "O16 | 0.38 4.49 -0.86 | 0.04 0.09 0.03 | 0.19 0.00 | -1.25 -1.36", "O17 | 2.67 3.99 0.13 | 0.00 0.00 0.01 | 0.00 0.00 | -1.41 -1.41", "O18 | -1.61 4.03 -5.09 | 0.01 0.00 0.01 | 0.00 0.00 | -1.40 -1.41", "O19 | 3.14 4.08 -2.48 | -0.01 0.00 -0.01 | 0.00 0.00 | -1.40 -1.41"]}, "curves_in_HSE06": {"columns": "x | Q in u½Å | the cell's energy in eV above its own minimum, of Ba_Hf–W_Hf(+1) | of Ba_Hf–W_Hf(0). Brackets mark a point that the curve leaves out, as one charge's electrons are changing their state there or before it, and a dash one that wasn't obtained.", "points": ["-1.22 | -3.72 | 1.398 | 5.245", "-0.80 | -2.44 | 0.600 | 3.543", "-0.39 | -1.20 | 0.146 | 2.168", "0.00 | 0.00 | 0.000 | 1.132", "0.25 | 0.76 | 0.057 | 0.641", "0.50 | 1.53 | 0.220 | 0.287", "0.75 | 2.29 | 0.468 | 0.072", "1.00 | 3.06 | (0.740) | 0.000", "1.35 | 4.12 | (0.944) | 0.142", "1.72 | 5.25 | – | 0.601", "2.09 | 6.40 | – | 1.400", "2.49 | 7.61 | – | 2.598"]}, "host_crystal": {"primitive_cell_Å": ["5.1136 0.0000 -0.0068", "0.0000 5.1816 0.0000", "-0.8647 0.0000 5.2237"], "supercell_matrix": [[-1, 2, -1], [1, 2, 1], [2, -1, -1]], "nearest_image_Å": 12.4, "means_over_directions_in_r²SCAN": {"optical_permittivity": 4.55, "static_permittivity": 17.6, "mean_longitudinal_optical_phonon_meV": 83}, "masses_of_one_band_and_valley_in_HSE06": {"electron": {"density_of_states": 1.6, "harmonic_mean": 1.3}, "hole": {"density_of_states": 3.1, "harmonic_mean": 2.7}}}, "notes_on_the_results": {"notes_with_values_in_HSE06_unless_they_name_another_method": ["This Ba_Hf–W_Hf(+1) lies 0.18 eV above the lowest that was found at that charge, and so is metastable. The level between the two charges' lowest states is at 1.05 eV from the valence band's edge.", "The search for starts, in HSE06 or r²SCAN, met a state a little under its own lowest Ba_Hf–W_Hf(+1), at this charge or another, in which the host had rearranged further or another defect had formed. That state wasn't taken as a start.", "In HSE06 the carrier changes its orbital on the defect between the minima. The curves keep to one orbital, so barriers beyond that change are less sure."]}, "run_times": ["HSE06 relaxation and search for lower electronic states in our DFT code, 4 runs (144 atoms): 31 to 51 s each on one H100.", "HSE06 in our DFT code: both charges' relaxations, the points of both curves, and the searches for lower electronic states (144 atoms): 239 s on one H100.", "HSE06 relaxation of the perfect supercell, and band edges in the primitive cell, in our DFT code (144 atoms): 19 s on one H200.", "HSE06 electron–phonon couplings with the band edges in our DFT code (144 atoms): 165 s on one H100.", "DD-r²SCAN in our DFT code: both charges' relaxations, the points of both curves, and the searches for lower electronic states (144 atoms): 313 s on one H100.", "DD-r²SCAN relaxation of the perfect supercell, and band edges in the primitive cell, in our DFT code (144 atoms): 17 s on one H200.", "HISS in our DFT code: both charges' relaxations, the points of both curves, and the searches for lower electronic states (144 atoms): 328 s on one H100.", "HISS relaxation of the perfect supercell, and band edges in the primitive cell, in our DFT code (144 atoms): 49 s on one H200.", "r²SCAN in our DFT code: both charges' relaxations, the points of both curves, and the searches for lower electronic states (144 atoms): 1,149 s on 32 vCPUs (AMD EPYC 9755).", "r²SCAN relaxation of the perfect supercell, and band edges in the primitive cell, in our DFT code (144 atoms): 20 s on 32 vCPUs (AMD EPYC)."]}